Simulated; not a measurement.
{"formula": "C4H7N3O", "space_group": "P2_1/c", "property": "refractive index and optical absorption", "method": {"name": "r²SCAN+rVV10 by independent particles, moved to HSE06's gap, without excitons, local fields, phonons or spin–orbit coupling", "program": "dft", "known_error": "In our tests on three crystals of molecules or rare-gas atoms the refractive index was 6 to 9% too high, partly because their relaxed cells are denser than the measured ones."}, "notes": ["Local fields, which are strong in a molecule or a molecular ion, would lower the index most along its bonds, and can halve the birefringence, though they hardly changed a carbonate's.", "The onsets rest on HSE06's gap, which is too narrow in such crystals, and leave out excitons, which lower a real edge and so take back much of that error, or reverse it. In our two tests, that gap lay 0.3 and 0.4 eV above the measured edge of absorption.", "Coordinates of k are in the reciprocal axes of the conventional cell.", "The remaining notes are on the crystal's structure and ground state.", "In a crystal of molecules, the gap in r²SCAN+rVV10 was typically 35 to 45% narrower than by G₀W₀ in our tests."], "values": {"refractive_index_at_long_wavelengths": 1.64, "electronic_permittivity": 2.7, "refractive_index_at_589_nm": 1.66, "refractive_index_at_589_nm_by_polarisation": {"along b": 1.58, "along a": 1.65, "perpendicular to the ab plane": 1.75}, "birefringence_at_long_wavelengths": 0.158, "birefringence_at_589_nm": 0.168, "abbe_number": 51, "onset_of_direct_absorption_at_1_per_μm_eV": 6.51, "onset_above_band_gap_eV": 0.14, "onset_of_direct_absorption_at_10_per_μm_eV": 6.82, "direct_absorption_at_589_nm_per_μm": 0, "efficiency_of_an_ideal_solar_cell_0.5_μm_thick_by_direct_absorption_percent": 0.0}, "structure": {"cell": {"a": 5.587, "b": 13.857, "c": 6.84, "beta": 107.69}, "sites": [["C", "4e", 0.0133, 0.1524, 0.4249], ["C", "4e", 0.2198, 0.6092, 0.4412], ["C", "4e", 0.3095, 0.5615, 0.1132], ["C", "4e", 0.437, 0.6747, 0.5487], ["H", "4e", 0.0469, 0.6336, 0.4673], ["H", "4e", 0.1552, 0.1961, 0.3905], ["H", "4e", 0.2085, 0.1395, 0.8486], ["H", "4e", 0.2574, 0.5351, 0.496], ["H", "4e", 0.3939, 0.7487, 0.4913], ["H", "4e", 0.4542, 0.6742, 0.7125], ["H", "4e", 0.4754, 0.519, 0.1841], ["O", "4e", 0.3383, 0.1426, 0.9855], ["N", "4e", 0.0037, 0.634, 0.8915], ["N", "4e", 0.1754, 0.6084, 0.2195], ["N", "4e", 0.2097, 0.5753, 0.9153]], "relaxed_in": "r²SCAN+rVV10", "starting_structure": "a measured one from the Crystallography Open Database"}, "ground_state": {"method": "r²SCAN+rVV10", "program": "dft", "energy_above_hull_meV_per_atom": 232, "magnetic_order": "none"}, "notes_on_the_results": {"notes": ["Every transition is moved up by 1.23 eV, which makes the least direct gap 6.37 eV, as in HSE06. That is also its band gap.", "The transition across r²SCAN+rVV10's least direct gap, at the zone-boundary point k = (0.5, 0, 0), is forbidden or nearly so: its Kane energy 2|p|²/m is under 0.01 eV. The first transition at that point whose mean Kane energy is 1 eV or more lies 0.74 eV higher.", "Some polarisation reaches 1 per μm at 6.48 eV, and at 6.61 eV all of them do, a spread of 0.13 eV. The first polarisation lies along b and the last at 26° from c, 90° apart.", "Up to 13 eV, the mean ε₂, smoothed by 0.1 eV, has a peak of 4.4 at 7.7 eV.", "The remaining notes are on the crystal's structure and ground state.", "Its volume ends 6% smaller than in the measured structure from which it began. The calculation leaves out thermal and zero-point expansion."]}, "run_times": {"this_property": ["HSE06 single point with band energies (60 atoms, 12 k-points, bands at 8 k-points): 24 s on 16 vCPUs (AMD EPYC).", "r²SCAN+rVV10 single point with independent-particle optics (60 atoms, 40 k-points, 220 bands, k·p interpolation between the k-points): 36 s on 16 vCPUs (AMD EPYC).", "r²SCAN+rVV10 single point with independent-particle optics (60 atoms, 40 k-points, 1 k-point for the optics, 92 empty bands): 24 s on 16 vCPUs (AMD EPYC).", "Together these used 22 vCPU-minutes."]}}